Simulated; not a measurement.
{"formula": "CsRb4P4", "space_group": "C2/m", "property": "refractive index and optical absorption", "method": {"name": "r²SCAN+rVV10 by independent particles, moved to HSE06's gap, without excitons, local fields, phonons or spin–orbit coupling", "program": "dft", "known_error": "We have no test on magnets, and in our tests on 54 other crystals with direct gaps over 1.2 eV, it missed the refractive index measured below the gap by 3% on average."}, "notes": ["In a magnet one shift for all transitions is crude, and those within an ion's own shell, which colour many such crystals, are missing. Local fields, which are strong in a molecule or a molecular ion, would lower the index most along its bonds, and can halve the birefringence.", "The onsets share the error of HSE06's gap. We have no test on such magnets, and in our tests on 44 magnetic insulators of 3d metals HSE06 missed the measured gap by 0.7 eV on average.", "The remaining notes are on the crystal's structure and ground state.", "r²SCAN+rVV10 can choose the wrong magnetic order, or give one to a crystal that really has none."], "caution": "Some of these results are doubtful; see the notes after them.", "structure": {"cell": {"a": 11.239, "b": 5.605, "c": 10.584, "beta": 122.84}, "sites": [["Cs", "2a", 0, 0, 0], ["Rb", "4i", 0.1361, 0, 0.4418], ["Rb", "4i", 0.2424, 0, 0.837], ["P", "4i", 0.4082, 0, 0.3806], ["P", "4i", 0.4758, 0, 0.2225]], "relaxed_in": "r²SCAN+rVV10", "starting_structure": "a calculated one from the Open Quantum Materials Database"}, "values": {"refractive_index_at_long_wavelengths": 2.72, "electronic_permittivity": 7.4, "refractive_index_at_589_nm": 2.19, "refractive_index_at_589_nm_by_polarisation": {"perpendicular to the ab plane": 2.04, "nearly perpendicular to the ac plane": 2.13, "at 5° from a": 2.39}, "birefringence_at_long_wavelengths": 0.773, "birefringence_at_589_nm": 0.35, "abbe_number": null, "onset_of_direct_absorption_at_1_per_μm_eV": 0.91, "onset_above_band_gap_eV": 0.4, "onset_of_direct_absorption_at_10_per_μm_eV": 0.92, "direct_absorption_at_589_nm_per_μm": 1.9, "efficiency_of_an_ideal_solar_cell_0.5_μm_thick_by_direct_absorption_percent": 11.4}, "ground_state": {"method": "r²SCAN+rVV10", "program": "dft", "energy_above_hull_meV_per_atom": 0, "magnetic_order": "antiferromagnetic"}, "notes_on_the_results": {"notes": ["Every transition is moved up by 0.42 eV, which makes the least direct gap 0.91 eV, as in HSE06. The band gap in HSE06 is 0.51 eV, and without phonons nothing is absorbed between the two.", "The transition across r²SCAN+rVV10's least direct gap is weak: its Kane energy 2|p|²/m is 0.03 eV, as a mean over polarisations. No transition at that point up to 3.0 eV higher has a mean Kane energy of 1 eV. But absorption is strong just above that gap, so the transition across the least direct gap doesn't describe the edge.", "Up to 8 eV, the mean ε₂, smoothed by 0.1 eV, has peaks of 5.5 at 1.0 eV, 5.1 at 1.5 eV, 6.2 at 4.3 eV and 5.3 at 6.4 eV.", "Light of 589 nm lies above the direct gap, so the index there is the real part of a complex one, which we haven't tested and which can change fast with the wavelength. The mean index rises by 0.7595 from 656 to 486 nm, for an Abbe number of 1.6, which doesn't count, since the crystal absorbs at or near those wavelengths.", "Sunlight (AM1.5G) offers 66.6 mA/cm² above the band gap of 0.51 eV, of which a film 500 nm thick on a mirror, with no reflection at its front, absorbs 51.1 by direct transitions. With only the radiative loss of a perfect absorber with that gap, a film's efficiency would be 11.4%.", "The remaining notes are on the crystal's structure and ground state.", "In r²SCAN+rVV10, a gap as narrow as this crystal's is often half the real one, or less."]}, "run_times": {"this_property": ["HSE06 single point with band energies, 3 runs (18 atoms, 12 k-points, spin-polarised): from 32 s (bands at 7 k-points) to 78 s (bands at 17 k-points) on 32 vCPUs (Intel Xeon), summing to 2.6 min.", "r²SCAN+rVV10 single point with independent-particle optics (18 atoms, 192 k-points, 96-point k-mesh for the optics, 163 bands, k·p interpolation between the k-points, spin-polarised): 6.0 min on 16 vCPUs (Intel Xeon).", "r²SCAN+rVV10 single point with independent-particle optics (18 atoms, 192 k-points, 1 k-point for the optics, 24 empty bands, spin-polarised): 93 s on 16 vCPUs (Intel Xeon).", "Together these used 3.4 vCPU-hours."]}}